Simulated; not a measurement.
{"formula": "CsC4O2N2H3S", "space_group": "C2/m", "property": "band gap under pressure", "method": {"name": "r²SCAN, from cells of slightly less and more volume with the shape and atoms relaxed, at 0 K", "program": "dft", "known_error": "In our tests of r²SCAN on nine mostly stiff crystals without moments, the gap's dE/d ln V was on average 1.0 eV from the measured one and its dE/dP 7 meV per GPa, though a soft crystal's error per GPa can be many times that."}, "notes": ["The remaining notes are on the crystal's structure and ground state.", "The gap in r²SCAN is typically 20 to 30% too narrow, by our tests."], "caution": "Some of these results are doubtful; see the notes after them.", "values": {"gap_slope_with_pressure_meV_per_GPa": null, "gap_slope_with_log_volume_eV": null, "least_direct_gap_slope_with_log_volume_eV": 2.26, "hydrostatic_bulk_modulus_GPa": 10.0}, "structure": {"cell": {"a": 8.12, "b": 11.847, "c": 7.777, "beta": 101.13}, "sites": [["Cs", "4g", 0, 0.2455, 0], ["C", "4i", 0.1838, 0, 0.7113], ["C", "4i", 0.2672, 0, 0.3798], ["C", "8j", 0.2091, 0.1027, 0.6321], ["O", "8j", 0.1992, 0.1991, 0.6975], ["N", "8j", 0.25, 0.0968, 0.4656], ["H", "4i", 0.1527, 0, 0.8401], ["H", "8j", 0.2311, 0.3277, 0.5946], ["S", "4i", 0.3063, 0, 0.1738]], "relaxed_in": "r²SCAN", "starting_structure": "a measured one from the Crystallography Open Database"}, "ground_state": {"method": "r²SCAN", "program": "dft", "energy_above_hull_meV_per_atom": 74, "band_gap_eV": 3.4, "magnetic_order": "none"}, "notes_on_the_results": {"notes": ["With 2% less and more volume (steps of 0.02 in ln V), and the shape and atoms relaxed, the pressure changes by +0.22 and −0.18 GPa, which is a bulk modulus of 10.0 GPa. Each 1% of volume changes a by 0.54%, b by 0.06% and c by 0.24%, and the angles too.", "The r²SCAN gap changes by −54 meV when squeezed and by +28 meV when stretched. Those make no single slope, as the bottom of the conduction bands moves to another k-point when stretched. The squeezed side alone gives a dE/d ln V of 2.72 eV and the stretched side 1.41, and neither counts as a result.", "The least direct gap changes by −47 meV when squeezed and by +43 meV when stretched, so its dE/d ln V is 2.26 eV and its dE/dP is −227.2 meV per GPa."]}, "run_times": {"this_property": ["r²SCAN relaxation in a fixed cell, 9 runs (26 atoms, 135 k-points): from 10 s (4 steps) to 43 s (8 steps) on 16 vCPUs, summing to 3.0 min.", "r²SCAN single point with band energies, 3 runs (26 atoms, 24 k-points, bands at 46 k-points): 6 to 8 s each on 16 vCPUs (AMD EPYC), summing to 22 s.", "Together these used 53 vCPU-minutes."]}}